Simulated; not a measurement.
{"material": "amorphous SiO₂/largely crystalline HfO₂ with an oxide layer of 75% Sn and 25% Nb", "family": "dipole layers between amorphous silica and largely crystalline hafnia", "design": {"dopant": "Sn", "codopant": "Nb", "share": 25}, "added_cations_1e14_per_cm2": {"Nb": 1.81, "Sn": 5.44}, "method": "Learned potentials made this structure. NEP89 quenched the two films, and PET-MAD relaxed them, and then, with every mass set to 25 u, melted the middle of the stack at 5000 K, held it at 3200 K for 4.5 ps, cooled it to 1400 K in 9 ps and then to 100 K, and relaxed it. r²SCAN at 500 eV (PAW, Γ point, dipole correction) then relaxed it for up to 12 steps, towards 0.12 eV/Å. Atoms tagged 0 stayed where the potentials put them, and those tagged 2 moved as one body. The undoped stacks' and crystalline oxides' values were calculated beforehand in the DFT code, with the same PAW files. A threshold shift is the vacuum step of a blank, which is the same stack with a layer of HfO₂, less this stack's.", "check_against_measurements": "This method missed its check: for six elements, differences between mean shifts were 0.32 V off, where 0.25 was allowed and predicting no change gives 0.44. That supports a large change's direction, and not its size. The other quantities are unchecked. No measured shift was compared for Nb. No measured shift was compared for Sn.", "limits": "There is no silicon channel, gate metal or fixed charge, and the layer was put at the interface by hand. The potentials have no explicit long-range electrostatics. PET-MAD's energies favour large dipoles more than r²SCAN's do, so it probably exaggerates differences between layers. The slab's free faces can set its gap. The melt's height is fixed by an assumed volume for each oxide, which the added thickness mostly repeats.", "note": "This is one small glass. Its step scatters from glass to glass by 0.6 to 1.2 V, depending on the layer, so only the mean of many is a prediction. A state's shares are as the DFT code divides it among the atoms, and another division would give other shares.", "zero_of_the_shifts": "The blank only adds HfO₂ to HfO₂, which should shift nothing, yet its vacuum step lies 0.26 ± 0.05 V from that of the stack with no layer, for an unknown cause. So the zero of these shifts is unsure by about that much, and those from the blank were mostly more negative than the measured ones. This layer's mean shift is negative from the blank and positive from the stack with no layer, so the calculation doesn't show which way it moves a threshold.", "threshold_shift_of_all_cells_V": {"mean": -0.129, "standard_error": 0.076, "cells": 112, "mean_from_the_stack_with_no_layer": 0.129}, "r2SCAN": {"vacuum_step_hafnia_less_silica_eV": -2.016, "slab_gap_eV": 2.865, "highest_filled_state_shares": {"Si": 0.01, "O": 0.96, "Hf": 0.0, "Nb": 0.01, "Sn": 0.01}, "lowest_empty_state_shares": {"Si": 0.02, "O": 0.56, "Hf": 0.05, "Nb": 0.02, "Sn": 0.35}, "threshold_shift_V": -0.066, "largest_force_left_eV_per_angstrom": 0.56, "dopants": {"Nb": {"effective_coordination_number": 4.38, "oxygen_bond_angstrom": 1.886, "share_of_its_oxygens_on_Si": 0.5, "share_of_its_oxygens_on_Hf": 0.25}, "Sn": {"effective_coordination_number": 5.16, "oxygen_bond_angstrom": 2.041, "share_of_its_oxygens_on_Si": 0.32, "share_of_its_oxygens_on_Hf": 0.61}}, "Si_O_Si_bridges": 41, "oxygens_on_one_Si": 14, "O_O_bonds": 0}, "structure_from_the_learned_potentials": {"cell_angstrom": [10.5, 10.5, 29.0], "elements": "Si Si Si O O Si O Si O O O O O Si O Si O Si O O O Si O O Si O O O O O Si Si Si O Si Si O Si O O O O Si O Si O O O O O Si Si O O O Si Si O O O Si O O Si O O O O O O O O Hf O O O Hf O O O O O O O O O O O Hf Hf O O O O Hf O Hf Hf Hf Hf Hf O O O O Hf O Hf O Hf Hf O O O O Hf O O Hf O Hf Hf Hf O O Hf Hf O Hf Hf O O O O Hf O O O O O O O O O O Nb O Sn O O O O Sn O Sn O Nb Sn O O O O Sn O O O O Sn O", "tags": "1000001001111010101000100000111111001100000110100011111111101111011010001222122122122221111112211121212112121222112111222112211122122121112212211111111111111111111111111", "positions_angstrom": [[5.042, 4.962, 11.22], [4.351, 6.326, 8.624], [2.448, 8.462, 7.775], [2.838, 4.144, 5.935], [7.627, 9.33, 5.077], [5.653, 1.527, 7.524], [5.176, 0.737, 8.834], [7.677, 0.293, 5.771], [6.146, 0.677, 6.205], [2.061, 4.82, 12.602], [8.862, 1.255, 13.67], [4.291, 6.097, 10.254], [5.109, 5.449, 12.754], [7.079, 5.138, 5.877], [8.661, 9.978, 11.722], [1.261, 4.443, 6.184], [1.447, 3.89, 10.202], [0.442, 7.311, 6.125], [4.268, 9.391, 10.569], [1.574, 8.473, 6.391], [0.241, 3.421, 5.383], [9.214, 2.897, 5.7], [8.783, 5.0, 12.177], [8.537, 1.519, 5.041], [8.112, 7.9, 5.707], [5.745, 7.101, 8.465], [7.882, 7.853, 7.328], [10.353, 6.924, 7.576], [9.288, 4.212, 9.727], [6.569, 4.573, 10.707], [0.08, 7.59, 9.08], [9.528, 10.235, 10.383], [8.171, 5.049, 10.664], [0.348, 6.215, 9.894], [7.291, 6.694, 8.317], [4.309, 4.074, 6.613], [2.48, 10.242, 12.287], [8.742, 10.17, 13.326], [3.362, 9.729, 8.123], [4.557, 2.524, 6.925], [8.149, 4.062, 5.316], [8.451, 0.153, 7.189], [8.473, 1.536, 8.057], [9.602, 8.774, 9.631], [3.908, 10.477, 9.426], [7.405, 5.312, 7.469], [1.486, 8.388, 9.061], [3.285, 7.091, 7.689], [7.002, 2.208, 8.127], [9.685, 7.836, 5.273], [6.734, 8.179, 13.75], [2.055, 6.205, 13.409], [8.019, 6.457, 9.756], [3.983, 3.706, 11.16], [7.86, 3.245, 17.95], [8.811, 1.848, 15.162], [1.872, 0.858, 11.314], [8.921, 0.955, 9.499], [0.447, 0.332, 10.84], [4.376, 4.826, 8.048], [2.383, 3.694, 11.494], [9.962, 2.98, 15.29], [1.919, 2.266, 12.109], [0.339, 4.663, 9.328], [0.984, 4.418, 7.804], [2.826, 1.018, 10.007], [3.922, 9.545, 14.175], [9.368, 2.627, 7.298], [0.579, 6.388, 14.098], [7.318, 6.586, 5.143], [1.026, 5.926, 5.547], [5.529, 4.662, 5.688], [1.394, 9.886, 19.823], [3.791, 6.389, 22.137], [6.278, 1.143, 23.896], [3.791, 9.889, 22.139], [6.52, 2.964, 19.836], [6.32, 6.39, 21.939], [1.073, 6.385, 21.96], [5.122, 4.574, 20.194], [6.277, 4.641, 23.893], [3.478, 1.136, 23.957], [7.72, 1.288, 19.879], [8.718, 8.137, 23.959], [1.032, 4.636, 23.916], [6.278, 8.146, 23.889], [9.047, 2.882, 22.145], [1.663, 4.619, 16.459], [6.654, 9.891, 19.868], [0.82, 6.468, 16.206], [5.202, 8.083, 20.315], [1.663, 8.544, 15.913], [5.979, 7.502, 15.008], [6.32, 9.896, 21.935], [2.33, 6.387, 23.54], [9.721, 8.066, 16.612], [1.4, 6.396, 19.837], [9.167, 4.739, 18.612], [10.165, 1.134, 22.44], [9.2, 1.041, 18.532], [7.571, 9.888, 23.524], [7.695, 8.114, 20.103], [1.074, 9.888, 21.959], [5.199, 1.28, 20.267], [10.426, 4.59, 20.248], [2.329, 2.885, 23.539], [4.202, 8.389, 16.641], [10.162, 4.634, 22.442], [0.073, 9.982, 18.268], [7.57, 6.387, 23.526], [2.329, 9.887, 23.54], [9.047, 9.885, 22.143], [2.688, 6.48, 18.133], [0.092, 6.297, 18.28], [6.322, 2.886, 21.937], [1.349, 2.844, 19.825], [1.5, 0.781, 15.932], [7.745, 4.622, 20.101], [7.57, 2.884, 23.526], [3.478, 8.137, 23.956], [4.909, 4.639, 22.42], [3.867, 4.738, 18.349], [6.577, 6.399, 19.85], [1.075, 2.881, 21.958], [3.793, 2.888, 22.141], [9.166, 8.117, 18.577], [3.981, 1.082, 18.541], [4.73, 4.562, 16.281], [4.908, 8.14, 22.418], [4.91, 1.139, 22.42], [5.248, 9.889, 18.537], [1.034, 8.138, 23.917], [8.716, 4.634, 23.958], [9.24, 0.788, 16.38], [10.163, 8.137, 22.442], [5.195, 6.351, 18.38], [2.482, 1.15, 20.059], [2.492, 8.129, 20.072], [1.034, 1.138, 23.917], [8.72, 1.133, 23.958], [10.472, 2.826, 18.198], [9.048, 6.386, 22.148], [3.477, 4.638, 23.955], [6.966, 4.874, 14.945], [10.026, 9.502, 14.039], [3.782, 8.86, 12.352], [3.07, 6.235, 14.691], [5.056, 5.812, 14.692], [7.326, 9.672, 13.983], [2.46, 4.599, 19.879], [5.294, 2.918, 18.15], [5.587, 8.271, 12.575], [0.054, 9.75, 15.929], [8.029, 6.381, 18.325], [4.005, 8.128, 18.613], [9.527, 5.518, 15.939], [3.3, 9.786, 15.908], [8.781, 5.633, 14.096], [2.749, 9.893, 18.244], [2.63, 2.738, 18.063], [8.021, 7.279, 13.375], [10.422, 1.151, 20.24], [1.148, 2.73, 16.427], [7.238, 2.119, 15.431], [2.576, 7.418, 12.426], [4.149, 0.839, 16.51], [8.069, 9.84, 18.354], [6.476, 3.551, 16.458], [10.46, 8.125, 20.218]]}, "structure_after_r2SCAN": {"cell_angstrom": [10.5, 10.5, 29.0], "elements": "Si Si Si O O Si O Si O O O O O Si O Si O Si O O O Si O O Si O O O O O Si Si Si O Si Si O Si O O O O Si O Si O O O O O Si Si O O O Si Si O O O Si O O Si O O O O O O O O Hf O O O Hf O O O O O O O O O O O Hf Hf O O O O Hf O Hf Hf Hf Hf Hf O O O O Hf O Hf O Hf Hf O O O O Hf O O Hf O Hf Hf Hf O O Hf Hf O Hf Hf O O O O Hf O O O O O O O O O O Nb O Sn O O O O Sn O Sn O Nb Sn O O O O Sn O O O O Sn O", "tags": "1000001001111010101000100000111111001100000110100011111111101111011010001222122122122221111112211121212112121222112111222112211122122121112212211111111111111111111111111", "positions_angstrom": [[5.012, 4.88, 11.117], [4.351, 6.326, 8.624], [2.448, 8.462, 7.775], [2.838, 4.144, 5.935], [7.627, 9.33, 5.077], [5.653, 1.527, 7.524], [5.147, 0.796, 8.857], [7.677, 0.293, 5.771], [6.146, 0.677, 6.205], [2.076, 4.725, 12.65], [8.616, 1.382, 13.185], [4.268, 6.084, 10.242], [5.108, 5.282, 12.663], [7.079, 5.138, 5.877], [8.451, 9.872, 11.493], [1.261, 4.443, 6.184], [1.352, 3.837, 10.244], [0.442, 7.311, 6.125], [4.355, 9.399, 10.515], [1.574, 8.473, 6.391], [0.241, 3.421, 5.383], [9.214, 2.897, 5.7], [8.674, 4.916, 12.108], [8.537, 1.519, 5.041], [8.112, 7.9, 5.707], [5.745, 7.101, 8.465], [7.882, 7.853, 7.328], [10.353, 6.924, 7.576], [9.249, 4.191, 9.654], [6.521, 4.508, 10.565], [0.101, 7.564, 9.07], [9.482, 10.2, 10.291], [8.116, 4.999, 10.584], [0.331, 6.188, 9.891], [7.291, 6.694, 8.317], [4.309, 4.074, 6.613], [2.397, 10.05, 12.169], [8.609, 10.259, 13.042], [3.362, 9.729, 8.123], [4.557, 2.524, 6.925], [8.149, 4.062, 5.316], [8.451, 0.153, 7.189], [8.473, 1.536, 8.057], [9.613, 8.767, 9.523], [3.895, 10.495, 9.407], [7.405, 5.312, 7.469], [1.513, 8.354, 9.077], [3.285, 7.091, 7.689], [7.002, 2.208, 8.127], [9.685, 7.836, 5.273], [6.787, 8.172, 13.696], [2.044, 6.232, 13.236], [8.003, 6.448, 9.758], [3.923, 3.649, 11.049], [7.7, 3.34, 17.48], [8.511, 2.075, 14.618], [1.807, 0.764, 11.314], [8.952, 0.989, 9.478], [0.344, 0.3, 10.899], [4.376, 4.826, 8.048], [2.352, 3.621, 11.482], [9.573, 3.344, 14.659], [1.947, 2.172, 12.114], [0.308, 4.639, 9.313], [0.984, 4.418, 7.804], [2.735, 0.941, 9.99], [4.104, 9.779, 13.812], [9.368, 2.627, 7.298], [0.569, 6.451, 13.934], [7.318, 6.586, 5.143], [1.026, 5.926, 5.547], [5.529, 4.662, 5.688], [1.12, 10.209, 19.353], [3.52, 6.686, 21.669], [6.007, 1.44, 23.428], [3.52, 10.186, 21.671], [6.254, 3.26, 19.417], [6.05, 6.687, 21.472], [0.803, 6.682, 21.492], [4.931, 4.854, 19.802], [6.006, 4.938, 23.426], [3.208, 1.433, 23.489], [7.449, 1.555, 19.473], [8.447, 8.434, 23.492], [0.762, 4.933, 23.449], [6.007, 8.443, 23.422], [8.777, 3.18, 21.677], [1.62, 4.893, 16.141], [6.431, 10.175, 19.418], [0.699, 6.914, 15.955], [4.921, 8.35, 19.84], [1.568, 8.944, 15.455], [6.054, 7.592, 15.021], [6.049, 10.194, 21.468], [2.059, 6.684, 23.072], [9.65, 8.38, 16.209], [1.126, 6.715, 19.426], [8.907, 5.043, 18.035], [9.894, 1.431, 21.972], [8.893, 1.416, 18.075], [7.3, 10.185, 23.056], [7.395, 8.365, 19.624], [0.804, 10.185, 21.491], [4.911, 1.57, 19.849], [10.149, 4.859, 19.76], [2.059, 3.182, 23.072], [4.096, 8.71, 16.223], [9.892, 4.931, 21.974], [-0.115, 10.423, 17.742], [7.3, 6.684, 23.059], [2.059, 10.184, 23.072], [8.776, 10.182, 21.675], [2.27, 6.895, 17.502], [-0.2, 6.654, 17.938], [6.052, 3.183, 21.469], [1.105, 3.17, 19.37], [1.28, 1.244, 15.427], [7.494, 4.901, 19.529], [7.3, 3.181, 23.058], [3.207, 8.434, 23.488], [4.638, 4.936, 21.953], [3.336, 5.037, 17.579], [6.227, 6.612, 19.343], [0.804, 3.178, 21.49], [3.522, 3.185, 21.673], [8.856, 8.367, 18.138], [3.734, 1.375, 18.134], [4.504, 4.622, 15.826], [4.637, 8.438, 21.95], [4.64, 1.436, 21.952], [5.023, 10.202, 18.112], [0.763, 8.435, 23.449], [8.446, 4.931, 23.49], [9.043, 1.171, 15.896], [9.893, 8.434, 21.974], [4.754, 6.577, 17.919], [2.198, 1.447, 19.62], [2.218, 8.414, 19.614], [0.764, 1.435, 23.449], [8.45, 1.43, 23.491], [10.275, 3.164, 17.685], [8.777, 6.683, 21.68], [3.206, 4.935, 23.487], [6.9, 4.982, 14.858], [9.984, 9.789, 13.718], [3.794, 8.751, 12.189], [3.096, 6.519, 14.456], [5.058, 6.01, 14.462], [7.303, 9.694, 13.839], [2.194, 4.969, 19.334], [5.096, 3.056, 17.727], [5.564, 8.075, 12.571], [-0.052, 10.144, 15.594], [7.709, 6.679, 17.818], [3.736, 8.433, 18.16], [9.492, 5.637, 15.878], [3.245, 10.081, 15.416], [8.736, 5.511, 14.017], [2.524, 10.168, 17.819], [2.424, 3.039, 17.664], [8.062, 7.249, 13.358], [10.141, 1.493, 19.762], [0.833, 3.105, 15.923], [6.926, 2.233, 14.864], [2.543, 7.322, 12.117], [3.966, 1.154, 16.08], [7.876, 10.147, 17.912], [6.185, 3.529, 16.07], [10.169, 8.495, 19.756]]}, "run_times": ["melt and quench of 2 cells with the learned potential PET-MAD, 64 runs (169 atoms): 3,264 to 5,570 s each on 4 vCPUs (AMD EPYC, Intel Xeon).", "r²SCAN relaxation, 126 runs (169 atoms): 157 to 1,310 s each on 16 vCPUs (AMD EPYC, Intel Xeon).", "HSE06 single point, 3 runs (169 atoms): 434 to 859 s each on 16 vCPUs (AMD EPYC, Intel Xeon)."]}